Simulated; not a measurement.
{"series": "A film of a tetragonal (P4mm) perovskite-type crystal (001), 21 cation planes thick, ending in BO₂, at the polar bulk's lattice, between SrO-ended SrRuO₃(001) electrodes", "what_changes": "the film", "about": "These values are gathered from the members' own records, and the series may have further members that aren't given here. A pair of members is compared in the methods that have both. The methods disagree on it if two put it in opposite orders, each by more than any stated margin, and it's otherwise too close to tell if one is within that margin. Signs are counted likewise. A percentage is null where the mean size is within the margin. Agreement between methods doesn't show that they're right.", "quantities": [{"quantity": "the electron barrier at the top electrode, with the polarisation pointing towards it, with HSE06's band edges, in eV", "methods_and_checks": ["Each is a shorted, periodic stack at 0 K, relaxed in r²SCAN+rVV10 in VASP from one domain, with interfaces that the learned potential PET-MAD proposed. The other methods are single points on that structure. The electrodes are strained onto the film, by amounts and in cells that can differ between members. An alloy is one ordered arrangement. A stack with an electrode of pure Fe, Co or Ni has collinear spin, and any other has no spin, even if it's magnetic. A barrier is the distance from the Fermi level to the film's band edge, extrapolated to its outermost cations along the straight line of the electrostatic potential at its middle's atoms, whose slope is the field. In a polar (001) fluorite that line is fitted with a tail from each face, which falls to 31% a plane, so its field is the one that the middle would have without the faces' distortions. The values with HSE06's edges are r²SCAN+rVV10's, moved by HSE06's shift of the edge in the film's bulk, so for one bulk their changes are r²SCAN+rVV10's own. These ideal interfaces miss our marks against measured ones, which are rough, oxidised and full of defects. Our 52 barriers with HSE06's edges are a mean of 0.6 eV (28%) off, counting three that we couldn't calculate as wholly wrong, and their changes between electrodes 0.47 eV (94%), with 71% of signs right. In GaN the Fermi level always came out too near the valence band, by up to 1.2 eV. In our own tests, HSE06 in the whole stack differed from its edges alone by a mean of 0.15 eV, and by up to 0.7 (25%). An electrode twice as thick moved two stacks' barriers by up to 0.07 eV (3%), and Quantum ESPRESSO matched VASP's PBEsol barriers to a mean of 0.01 eV (under 1%). Faces of nearly the same energy can have very different barriers, and the search can miss a lower one. Between HfO₂, Hf₀.₅Zr₀.₅O₂ and ZrO₂ on one electrode, beyond the usual shift between those films, 30% of the barriers differed by over 0.25 eV (14% of their mean), and the worst by 2.5 eV, which can reverse the change on switching. So such a difference may come from the face that was found, and not from the film or electrode."], "members": [{"member": "BaTiO₃", "note": "Its cell has 16 Å², with an electrode strained by up to 1%. It has doubts on spin and a band edge that may pin a lower method.", "HSE06's edges on r²SCAN+rVV10's line-up": 0.71}, {"member": "PbTiO₃", "note": "Its cell has 15 Å², with an electrode strained by up to 1%. It has doubts on the k-mesh and spin. "}]}, {"quantity": "the electron barrier at the top electrode, with the polarisation pointing towards it, in eV", "methods_and_checks": ["Each is a shorted, periodic stack at 0 K, relaxed in r²SCAN+rVV10 in VASP from one domain, with interfaces that the learned potential PET-MAD proposed. The other methods are single points on that structure. The electrodes are strained onto the film, by amounts and in cells that can differ between members. An alloy is one ordered arrangement. A stack with an electrode of pure Fe, Co or Ni has collinear spin, and any other has no spin, even if it's magnetic. A barrier is the distance from the Fermi level to the film's band edge, extrapolated to its outermost cations along the straight line of the electrostatic potential at its middle's atoms, whose slope is the field. In a polar (001) fluorite that line is fitted with a tail from each face, which falls to 31% a plane, so its field is the one that the middle would have without the faces' distortions. These ideal interfaces miss our marks against measured ones, which are rough, oxidised and full of defects. Our 52 barriers with HSE06's edges are a mean of 0.6 eV (28%) off, counting three that we couldn't calculate as wholly wrong, and their changes between electrodes 0.47 eV (94%), with 71% of signs right. In GaN the Fermi level always came out too near the valence band, by up to 1.2 eV. In our own tests, HSE06 in the whole stack differed from its edges alone by a mean of 0.15 eV, and by up to 0.7 (25%). An electrode twice as thick moved two stacks' barriers by up to 0.07 eV (3%), and Quantum ESPRESSO matched VASP's PBEsol barriers to a mean of 0.01 eV (under 1%). Faces of nearly the same energy can have very different barriers, and the search can miss a lower one. Between HfO₂, Hf₀.₅Zr₀.₅O₂ and ZrO₂ on one electrode, beyond the usual shift between those films, 30% of the barriers differed by over 0.25 eV (14% of their mean), and the worst by 2.5 eV, which can reverse the change on switching. So such a difference may come from the face that was found, and not from the film or electrode."], "members": [{"member": "BaTiO₃", "note": "Its cell has 16 Å², with an electrode strained by up to 1%. It has doubts on spin and a band edge that may pin a lower method.", "r²SCAN+rVV10": 0.32, "PBEsol": 0.12, "LDA": 0.08, "RPBE": 0.17, "TASK": 0.44}, {"member": "PbTiO₃", "note": "Its cell has 15 Å², with an electrode strained by up to 1%. It has doubts on the k-mesh and spin. ", "r²SCAN+rVV10": -0.18, "PBEsol": -0.23, "LDA": -0.24, "RPBE": -0.22, "TASK": -0.13}], "agreement": {"margin": 0.05, "all methods": {"on_each_member's_sign": {"agree": 2, "disagree": 0}, "on_each_pair's_order": {"agree": 1, "disagree": 0}}, "PBEsol against r²SCAN+rVV10": {"on_each_member's_sign": {"agree": 2, "disagree": 0}, "on_each_pair's_order": {"agree": 1, "disagree": 0}, "mean_difference": -0.125, "mean_absolute_difference_as_percent_of_the_mean_size": 50.0, "mean_absolute_difference_in_changes_between_members_as_percent_of_their_mean_size": 30.0}, "LDA against r²SCAN+rVV10": {"on_each_member's_sign": {"agree": 2, "disagree": 0}, "on_each_pair's_order": {"agree": 1, "disagree": 0}, "mean_difference": -0.15, "mean_absolute_difference_as_percent_of_the_mean_size": 60.0, "mean_absolute_difference_in_changes_between_members_as_percent_of_their_mean_size": 36.0}, "RPBE against r²SCAN+rVV10": {"on_each_member's_sign": {"agree": 2, "disagree": 0}, "on_each_pair's_order": {"agree": 1, "disagree": 0}, "mean_difference": -0.095, "mean_absolute_difference_as_percent_of_the_mean_size": 38.0, "mean_absolute_difference_in_changes_between_members_as_percent_of_their_mean_size": 22.0}, "TASK against r²SCAN+rVV10": {"on_each_member's_sign": {"agree": 2, "disagree": 0}, "on_each_pair's_order": {"agree": 1, "disagree": 0}, "mean_difference": 0.085, "mean_absolute_difference_as_percent_of_the_mean_size": 34.0, "mean_absolute_difference_in_changes_between_members_as_percent_of_their_mean_size": 14.0}}}, {"quantity": "the electron barrier at the top electrode, with the polarisation pointing away from it, with HSE06's band edges, in eV", "methods_and_checks": ["Each is a shorted, periodic stack at 0 K, relaxed in r²SCAN+rVV10 in VASP from one domain, with interfaces that the learned potential PET-MAD proposed. The other methods are single points on that structure. The electrodes are strained onto the film, by amounts and in cells that can differ between members. An alloy is one ordered arrangement. A stack with an electrode of pure Fe, Co or Ni has collinear spin, and any other has no spin, even if it's magnetic. A barrier is the distance from the Fermi level to the film's band edge, extrapolated to its outermost cations along the straight line of the electrostatic potential at its middle's atoms, whose slope is the field. In a polar (001) fluorite that line is fitted with a tail from each face, which falls to 31% a plane, so its field is the one that the middle would have without the faces' distortions. The values with HSE06's edges are r²SCAN+rVV10's, moved by HSE06's shift of the edge in the film's bulk, so for one bulk their changes are r²SCAN+rVV10's own. These ideal interfaces miss our marks against measured ones, which are rough, oxidised and full of defects. Our 52 barriers with HSE06's edges are a mean of 0.6 eV (28%) off, counting three that we couldn't calculate as wholly wrong, and their changes between electrodes 0.47 eV (94%), with 71% of signs right. In GaN the Fermi level always came out too near the valence band, by up to 1.2 eV. In our own tests, HSE06 in the whole stack differed from its edges alone by a mean of 0.15 eV, and by up to 0.7 (25%). An electrode twice as thick moved two stacks' barriers by up to 0.07 eV (3%), and Quantum ESPRESSO matched VASP's PBEsol barriers to a mean of 0.01 eV (under 1%). Faces of nearly the same energy can have very different barriers, and the search can miss a lower one. Between HfO₂, Hf₀.₅Zr₀.₅O₂ and ZrO₂ on one electrode, beyond the usual shift between those films, 30% of the barriers differed by over 0.25 eV (14% of their mean), and the worst by 2.5 eV, which can reverse the change on switching. So such a difference may come from the face that was found, and not from the film or electrode."], "members": [{"member": "BaTiO₃", "note": "Its cell has 16 Å², with an electrode strained by up to 1%. It has doubts on spin and a band edge that may pin a lower method.", "HSE06's edges on r²SCAN+rVV10's line-up": 1.57}, {"member": "PbTiO₃", "note": "Its cell has 15 Å², with an electrode strained by up to 1%. It has doubts on the k-mesh and spin. ", "HSE06's edges on r²SCAN+rVV10's line-up": 2.11}]}, {"quantity": "the electron barrier at the top electrode, with the polarisation pointing away from it, in eV", "methods_and_checks": ["Each is a shorted, periodic stack at 0 K, relaxed in r²SCAN+rVV10 in VASP from one domain, with interfaces that the learned potential PET-MAD proposed. The other methods are single points on that structure. The electrodes are strained onto the film, by amounts and in cells that can differ between members. An alloy is one ordered arrangement. A stack with an electrode of pure Fe, Co or Ni has collinear spin, and any other has no spin, even if it's magnetic. A barrier is the distance from the Fermi level to the film's band edge, extrapolated to its outermost cations along the straight line of the electrostatic potential at its middle's atoms, whose slope is the field. In a polar (001) fluorite that line is fitted with a tail from each face, which falls to 31% a plane, so its field is the one that the middle would have without the faces' distortions. These ideal interfaces miss our marks against measured ones, which are rough, oxidised and full of defects. Our 52 barriers with HSE06's edges are a mean of 0.6 eV (28%) off, counting three that we couldn't calculate as wholly wrong, and their changes between electrodes 0.47 eV (94%), with 71% of signs right. In GaN the Fermi level always came out too near the valence band, by up to 1.2 eV. In our own tests, HSE06 in the whole stack differed from its edges alone by a mean of 0.15 eV, and by up to 0.7 (25%). An electrode twice as thick moved two stacks' barriers by up to 0.07 eV (3%), and Quantum ESPRESSO matched VASP's PBEsol barriers to a mean of 0.01 eV (under 1%). Faces of nearly the same energy can have very different barriers, and the search can miss a lower one. Between HfO₂, Hf₀.₅Zr₀.₅O₂ and ZrO₂ on one electrode, beyond the usual shift between those films, 30% of the barriers differed by over 0.25 eV (14% of their mean), and the worst by 2.5 eV, which can reverse the change on switching. So such a difference may come from the face that was found, and not from the film or electrode."], "members": [{"member": "BaTiO₃", "note": "Its cell has 16 Å², with an electrode strained by up to 1%. It has doubts on spin and a band edge that may pin a lower method.", "r²SCAN+rVV10": 1.17, "PBEsol": 0.89, "LDA": 0.85, "RPBE": 0.96, "TASK": 1.4}, {"member": "PbTiO₃", "note": "Its cell has 15 Å², with an electrode strained by up to 1%. It has doubts on the k-mesh and spin. ", "r²SCAN+rVV10": 1.59, "PBEsol": 1.23, "LDA": 1.18, "RPBE": 1.3, "TASK": 1.84}], "agreement": {"margin": 0.05, "all methods": {"on_each_member's_sign": {"agree": 2, "disagree": 0}, "on_each_pair's_order": {"agree": 1, "disagree": 0}}, "PBEsol against r²SCAN+rVV10": {"on_each_member's_sign": {"agree": 2, "disagree": 0}, "on_each_pair's_order": {"agree": 1, "disagree": 0}, "mean_difference": -0.32, "mean_absolute_difference_as_percent_of_the_mean_size": 23.2, "mean_absolute_difference_in_changes_between_members_as_percent_of_their_mean_size": 19.0}, "LDA against r²SCAN+rVV10": {"on_each_member's_sign": {"agree": 2, "disagree": 0}, "on_each_pair's_order": {"agree": 1, "disagree": 0}, "mean_difference": -0.365, "mean_absolute_difference_as_percent_of_the_mean_size": 26.4, "mean_absolute_difference_in_changes_between_members_as_percent_of_their_mean_size": 21.4}, "RPBE against r²SCAN+rVV10": {"on_each_member's_sign": {"agree": 2, "disagree": 0}, "on_each_pair's_order": {"agree": 1, "disagree": 0}, "mean_difference": -0.25, "mean_absolute_difference_as_percent_of_the_mean_size": 18.1, "mean_absolute_difference_in_changes_between_members_as_percent_of_their_mean_size": 19.0}, "TASK against r²SCAN+rVV10": {"on_each_member's_sign": {"agree": 2, "disagree": 0}, "on_each_pair's_order": {"agree": 1, "disagree": 0}, "mean_difference": 0.24, "mean_absolute_difference_as_percent_of_the_mean_size": 17.4, "mean_absolute_difference_in_changes_between_members_as_percent_of_their_mean_size": 4.8}}}, {"quantity": "the upward polarisation in the film's middle, as a share of the bulk's at the same strain, after relaxing from the upward state", "methods_and_checks": ["Each is a shorted, periodic stack at 0 K, relaxed in r²SCAN+rVV10 in VASP from one domain, with interfaces that the learned potential PET-MAD proposed. The other methods are single points on that structure. The electrodes are strained onto the film, by amounts and in cells that can differ between members. An alloy is one ordered arrangement. A stack with an electrode of pure Fe, Co or Ni has collinear spin, and any other has no spin, even if it's magnetic. The barriers' changes on switching also miss our mark. Eight are a mean of 0.7 eV (130%) from measured ones, which is worse than guessing no change. SrRuO₃'s screening length on BaTiO₃ is 2.1 and 3.4 times two measured ones. An electrode twice as thick moved two stacks' changes by 0.05 eV (14 and 10%). Faces of nearly the same energy can have very different barriers, and the search can miss a lower one. Between HfO₂, Hf₀.₅Zr₀.₅O₂ and ZrO₂ on one electrode, beyond the usual shift between those films, 30% of the barriers differed by over 0.25 eV (14% of their mean), and the worst by 2.5 eV, which can reverse the change on switching. So such a difference may come from the face that was found, and not from the film or electrode."], "members": [{"member": "BaTiO₃", "note": "Its cell has 16 Å², with an electrode strained by up to 1%. It has doubts on spin and a band edge that may pin a lower method.", "r²SCAN+rVV10": 0.73}, {"member": "PbTiO₃", "note": "Its cell has 15 Å², with an electrode strained by up to 1%. It has doubts on the k-mesh and spin. ", "r²SCAN+rVV10": 0.58}]}, {"quantity": "the top electrode's electron barrier with the polarisation pointing away from it, less that with it pointing towards it, in eV", "methods_and_checks": ["Each is a shorted, periodic stack at 0 K, relaxed in r²SCAN+rVV10 in VASP from one domain, with interfaces that the learned potential PET-MAD proposed. The other methods are single points on that structure. The electrodes are strained onto the film, by amounts and in cells that can differ between members. An alloy is one ordered arrangement. A stack with an electrode of pure Fe, Co or Ni has collinear spin, and any other has no spin, even if it's magnetic. A barrier is the distance from the Fermi level to the film's band edge, extrapolated to its outermost cations along the straight line of the electrostatic potential at its middle's atoms, whose slope is the field. In a polar (001) fluorite that line is fitted with a tail from each face, which falls to 31% a plane, so its field is the one that the middle would have without the faces' distortions. A cubic electrode on a perovskite starts from one registry in both polarities, and otherwise each polarity has its own lowest interfaces. A change in their bonding can outweigh the imperfect screening, and reverse the sign. The barriers' changes on switching also miss our mark. Eight are a mean of 0.7 eV (130%) from measured ones, which is worse than guessing no change. SrRuO₃'s screening length on BaTiO₃ is 2.1 and 3.4 times two measured ones. An electrode twice as thick moved two stacks' changes by 0.05 eV (14 and 10%). Faces of nearly the same energy can have very different barriers, and the search can miss a lower one. Between HfO₂, Hf₀.₅Zr₀.₅O₂ and ZrO₂ on one electrode, beyond the usual shift between those films, 30% of the barriers differed by over 0.25 eV (14% of their mean), and the worst by 2.5 eV, which can reverse the change on switching. So such a difference may come from the face that was found, and not from the film or electrode."], "members": [{"member": "BaTiO₃", "note": "Its cell has 16 Å², with an electrode strained by up to 1%. It has doubts on spin and a band edge that may pin a lower method.", "r²SCAN+rVV10": 0.86, "PBEsol": 0.77, "LDA": 0.76, "RPBE": 0.79, "TASK": 0.96}, {"member": "PbTiO₃", "note": "Its cell has 15 Å², with an electrode strained by up to 1%. It has doubts on the k-mesh and spin. "}]}, {"quantity": "the top electrode's effective screening length, in Å", "methods_and_checks": ["Each is a shorted, periodic stack at 0 K, relaxed in r²SCAN+rVV10 in VASP from one domain, with interfaces that the learned potential PET-MAD proposed. The other methods are single points on that structure. The electrodes are strained onto the film, by amounts and in cells that can differ between members. An alloy is one ordered arrangement. A stack with an electrode of pure Fe, Co or Ni has collinear spin, and any other has no spin, even if it's magnetic. A barrier is the distance from the Fermi level to the film's band edge, extrapolated to its outermost cations along the straight line of the electrostatic potential at its middle's atoms, whose slope is the field. In a polar (001) fluorite that line is fitted with a tail from each face, which falls to 31% a plane, so its field is the one that the middle would have without the faces' distortions. The effective screening length is ε₀ times the barrier's change on switching, over the displacement field's. A cubic electrode on a perovskite starts from one registry in both polarities, and otherwise each polarity has its own lowest interfaces. A change in their bonding can outweigh the imperfect screening, and reverse the sign. The barriers' changes on switching also miss our mark. Eight are a mean of 0.7 eV (130%) from measured ones, which is worse than guessing no change. SrRuO₃'s screening length on BaTiO₃ is 2.1 and 3.4 times two measured ones. An electrode twice as thick moved two stacks' changes by 0.05 eV (14 and 10%). Faces of nearly the same energy can have very different barriers, and the search can miss a lower one. Between HfO₂, Hf₀.₅Zr₀.₅O₂ and ZrO₂ on one electrode, beyond the usual shift between those films, 30% of the barriers differed by over 0.25 eV (14% of their mean), and the worst by 2.5 eV, which can reverse the change on switching. So such a difference may come from the face that was found, and not from the film or electrode."], "members": [{"member": "BaTiO₃", "note": "Its cell has 16 Å², with an electrode strained by up to 1%. It has doubts on spin and a band edge that may pin a lower method.", "r²SCAN+rVV10": 0.159}, {"member": "PbTiO₃", "note": "Its cell has 15 Å², with an electrode strained by up to 1%. It has doubts on the k-mesh and spin. "}]}, {"quantity": "the field along the polarisation, in MV/cm", "methods_and_checks": ["Each is a shorted, periodic stack at 0 K, relaxed in r²SCAN+rVV10 in VASP from one domain, with interfaces that the learned potential PET-MAD proposed. The other methods are single points on that structure. The electrodes are strained onto the film, by amounts and in cells that can differ between members. An alloy is one ordered arrangement. A stack with an electrode of pure Fe, Co or Ni has collinear spin, and any other has no spin, even if it's magnetic. A barrier is the distance from the Fermi level to the film's band edge, extrapolated to its outermost cations along the straight line of the electrostatic potential at its middle's atoms, whose slope is the field. In a polar (001) fluorite that line is fitted with a tail from each face, which falls to 31% a plane, so its field is the one that the middle would have without the faces' distortions. A cubic electrode on a perovskite starts from one registry in both polarities, and otherwise each polarity has its own lowest interfaces. A change in their bonding can outweigh the imperfect screening, and reverse the sign. The barriers' changes on switching also miss our mark. Eight are a mean of 0.7 eV (130%) from measured ones, which is worse than guessing no change. SrRuO₃'s screening length on BaTiO₃ is 2.1 and 3.4 times two measured ones. An electrode twice as thick moved two stacks' changes by 0.05 eV (14 and 10%). Faces of nearly the same energy can have very different barriers, and the search can miss a lower one. Between HfO₂, Hf₀.₅Zr₀.₅O₂ and ZrO₂ on one electrode, beyond the usual shift between those films, 30% of the barriers differed by over 0.25 eV (14% of their mean), and the worst by 2.5 eV, which can reverse the change on switching. So such a difference may come from the face that was found, and not from the film or electrode."], "members": [{"member": "BaTiO₃", "note": "Its cell has 16 Å², with an electrode strained by up to 1%. It has doubts on spin and a band edge that may pin a lower method.", "r²SCAN+rVV10": -2.13, "PBEsol": -1.91, "LDA": -1.9, "TASK": -2.39}, {"member": "PbTiO₃", "note": "Its cell has 15 Å², with an electrode strained by up to 1%. It has doubts on the k-mesh and spin. "}]}]}